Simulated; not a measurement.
{"formula": "YPtGa4", "space_group": "Cmcm", "property": "optical response and colour of a metal", "method": {"name": "r²SCAN", "program": "dft", "known_error": "In our tests on 21 metals, its reflectance near 633 nm missed the measured one by 4 percentage points in the median, but by 19 to 28 in copper, TiN and AuAl₂, and in an earlier test by 38 in VN."}, "notes": ["The spectrum is that of independent particles, without local fields or spin–orbit coupling. The free electrons' damping isn't calculated, but taken as 0.1 eV. The transitions between bands are smeared by 0.1 eV, and their lifetimes, which would smooth peaks and dips, are left out.", "A reflectance is a flat surface's at normal incidence, and the colour is that of its mirror reflection in daylight. They and ε are means over polarisations. The film is free-standing and has that mean ε, and the sunlight is AM1.5G. The sphere is far smaller than the wavelength, and a value for a range is a mean over photon energy.", "The lowest plasmon is taken as the first energy at which ε₁ rises through zero with an ε₂ under 2, or under 5 if that zero is sharp. The strongest peak of energy loss can lie far higher. Over 8 eV ε₁ often grazes zero, so the plasmon can be many eV wide, and another zero could have counted. Its energy hasn't been tested against measurement."], "structure": {"cell": {"a": 4.236, "b": 15.338, "c": 6.695}, "sites": [["Y", "4c", 0, 0.3759, 0.25], ["Pt", "4c", 0, 0.7205, 0.25], ["Ga", "4a", 0, 0, 0], ["Ga", "4c", 0, 0.5602, 0.25], ["Ga", "8f", 0, 0.1775, 0.0495]], "relaxed_in": "r²SCAN", "starting_structure": "a calculated one from the Alexandria database"}, "values": {"unscreened_plasma_energy_of_free_electrons_eV": 4.84, "least_unscreened_plasma_energy_over_polarisations_eV": 3.86, "polarisation_of_plasmon_and_onset": "along a", "lowest_plasmon_eV": 14.69, "interband_onset_eV": null, "reflectance_percent": {"450 nm": 60, "550 nm": 62, "633 nm": 62, "650 nm": 62}, "permittivity_at_633_nm": {"ε1": -3.2, "ε2": 28}, "interband_ε2": {"0.5 eV": 58, "0.75 eV": 48, "1 eV": 40, "1.25 eV": 31, "1.5 eV": 32, "2 eV": 27, "3 eV": 17, "5 eV": 7.0}, "plasmonic_quality_−ε1/ε2_at_633_nm": 0.11, "colour_CIELAB": {"L*": 83, "a*": -1, "b*": 2, "C*": 2}, "sunlight_absorbed_by_an_opaque_piece_percent": 36, "daylight_through_a_10_nm_film_percent": 16, "width_of_hyperbolic_range_eV": 0.0, "absorption_of_a_small_sphere_in_water_um2_per_um3": {"400 to 700 nm": 12, "700 to 1350 nm": 4.1}, "mean_interband_ε2_from_800_to_2500_nm": 41}, "ground_state": {"method": "r²SCAN", "program": "dft", "energy_above_hull_meV_per_atom": 17, "magnetic_order": "none"}, "notes_on_the_results": {"notes": ["The free electrons' plasma energy is 4.84 eV (5.4 along a, 3.9 along b and 5.2 along c). The plasmon is given for light polarised along a, where the crystal conducts best. With the transitions between bands, the lowest plasmon lies at 14.69 eV, where that polarisation's ε₁ rises through zero and ε₂, with the free electrons' part, is 0.57.", "For light polarised along a, the ε₂ of the transitions between bands is already over 1 at 0.3 eV, the lowest energy that is looked at, so no onset is given. A clear window, in which it stays under 1 just above the plasmon, is looked for only where the plasmon lies under 5 eV.", "At 633 nm, by axis, ε is −8.4 + 27i along a, 5.0 + 30i along b and −6.2 + 28i along c. Depending on the polarisation, it reflects 65% along a, 58% along b and 63% along c, a contrast of 7 points.", "The absorption of a small sphere of it in water has no strong, clear peak between 0.5 and 5 eV, but rises to 76 μm² per μm³ by 5 eV. The sphere's plasmon needs ε₁ near −3.5 and a small ε₂.", "From 0.64 eV to 2.30 eV, ε₁ is negative for one polarisation and positive for another. But to count as hyperbolic it has to be larger in size than ε₂ in both, and no such range is 0.05 eV wide. Within that stretch it comes nearest at 1.23 eV, where ε is −9.8 + 31i along a, 11 + 36i along b and −14 + 32i along c."]}, "run_times": {"this_property": ["r²SCAN single point with independent-particle optics (12 atoms, 320 k-points, 80-point k-mesh for the optics, 166 bands, k·p interpolation between the k-points): 1.9 min on 4 vCPUs (AMD EPYC)."]}}